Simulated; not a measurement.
{"formula": "IrSeCl", "space_group": "P3m1", "property": "electric field gradients and quadrupole couplings", "method": {"name": "r²SCAN+rVV10", "program": "dft", "known_error": "These runs use's own PAW data, which differ from the ground state's."}, "notes": ["The gradients are for atoms at rest. Vzz is the tensor's principal value of largest size. A coupling is the size of eQVzz/h, for the isotope's tabulated quadrupole moment Q (Stone, IAEA, INDC(NDS)-0833, 2021).", "Spin–orbit coupling is left out, which can move the gradients at and beside Ir. In our tests it moved some heavy elements' by next to nothing, and Bi's in Bi₂Se₃ by over half.", "The remaining notes are on the crystal's structure and ground state.", "In our tests on compounds of Rh, Ir, Pd, Pt or Au with oxygen or a halogen, the gap in r²SCAN+rVV10 was typically 30 to 50% narrower than HSE06's, which may itself be too wide.", "With spin–orbit coupling a gap in r²SCAN+rVV10 is usually too narrow, so it needn't be nearer the real one than the gap without."], "structure": {"cell": {"a": 3.564, "c": 5.739}, "sites": [["Ir", "1a", 0, 0, 0], ["Se", "1b", "1/3", "2/3", 0.2178], ["Cl", "1c", "2/3", "1/3", 0.7426]], "relaxed_in": "r²SCAN+rVV10", "starting_structure": "a calculated one from the Alexandria database"}, "values": {"sites": {"Ir": {"Vzz_1e21_V_per_m2": -0.65, "asymmetry": 0.0, "Vzz_axis": "along c", "isotope": "191Ir", "quadrupole_coupling_size_MHz": 12.8, "highest_NQR_line_MHz": 6.4}, "Se": {"Vzz_1e21_V_per_m2": -21.1, "asymmetry": 0.0}, "Cl": {"Vzz_1e21_V_per_m2": 0.64, "asymmetry": 0.0, "isotope": "35Cl", "quadrupole_coupling_size_MHz": 1.27, "highest_NQR_line_MHz": 0.633}}}, "ground_state": {"method": "r²SCAN+rVV10", "program": "dft", "energy_above_hull_meV_per_atom": 28, "magnetic_order": "none"}, "notes_on_the_results": {"notes": ["By Löwdin's projections in the DFT code, Ir's d orbitals hold 7.91 electrons, and dxy + dx²−y² − (dxz + dyz)/2 − dz² is −0.01, with z along the axis of Vzz. These counts move charge from anions to cations, so they compare only between sites with like neighbours, and to about 0.03 electron. A positive imbalance makes Vzz more positive, but uneven p orbitals, which aren't counted, often outweigh it.", "The gradient at Ir is less sure than the known error says."]}, "run_times": {"this_property": ["r²SCAN+rVV10 single point with electric field gradients (3 atoms, 756 k-points): 16 s on 4 vCPUs (Intel Xeon).", "r²SCAN+rVV10 single point (3 atoms, 756 k-points): 13 s on 4 vCPUs (Intel Xeon).", "Together these used 1.9 vCPU-minutes."]}}